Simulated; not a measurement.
{"formula": "Rb3Y2UTe6", "space_group": "C2/m", "property": "relaxed structure and formation energy", "method": {"name": "r²SCAN+rVV10", "program": "dft", "known_error": "On compounds of Pa to Cm in our tests, with or without rVV10, it missed over 50 measured formation enthalpies by 0.07 to 0.08 eV per atom and 147 volumes by 2.2% on average. Its competing phases and elements may have used any of our builds. Put on one zero, their energies agreed within 0.13 meV per atom in nine of ten, but about one magnetic run in fifty ended in another state."}, "notes": ["A learned potential took the relaxation's first steps, and DFT finished it. No distortion of lower symmetry was looked for, except any that an order of spins or orbitals brings, so the crystal may be unstable against one.", "The values with spin–orbit coupling rest on a further run, with no atom moved and the spins started along c. All the others leave it out. With Pa to Cm we haven't tested the coupling's effect on the formation energy against measurement, and it can differ much between functionals and between programs.", "The hull is built from a list of measured and predicted phases of these elements, in the same method. Most of those were relaxed by a learned potential and then loosely by DFT, which in a few left the potential's cell as it was.", "In our tests the cohesive energies of 22 transition metals missed by 0.4 eV per atom on average, and a compound carries its elements' errors in proportion.", "In our tests the cohesive energies of Th to Cm missed by up to 1 eV per atom.", "A label such as Rb1 counts that element's sites, in the structure's order.", "The formation energy is relative to bcc Rb, hcp Y (ferromagnetic in r²SCAN+rVV10, unlike the real metal; the moments lower that metal by about 40 meV per Y atom), α-U and trigonal Te.", "Our list of phases has no other structure of this formula, so none was compared.", "A partly filled 5f shell has several states in r²SCAN, and a calculation can end in one that is up to 0.1 eV per atom above the lowest, with another gap and another ranking of the magnetic orders.", "The moments on uranium are the spins alone, without the orbital moment, which opposes the spin and is usually as large or larger. The real moments on uranium, and their order, may be quite different, or they may vanish.", "Uranium has no stable isotope, so this crystal is radioactive.", "Its two gaps alone don't show whether spin–orbit coupling has inverted the bands.", "With spin–orbit coupling a gap in r²SCAN+rVV10 is usually too narrow, unless the bands are inverted, so it needn't be nearer the real one than the gap without.", "r²SCAN+rVV10 can choose the wrong magnetic order, or give one to a crystal that really has none."], "caution": "Some of these results are doubtful; see the notes after them.", "values": {"formation_energy_eV_per_atom": -1.521, "energy_above_hull_meV_per_atom": 2, "cohesive_energy_eV_per_atom": 4.2, "band_gap_eV": 0.42, "gap_is_direct": false, "least_direct_gap_eV": 0.47, "density_g_per_cm3": 5.29, "volume_Å3_per_atom": 37.58, "magnetic_order": "ferromagnetic", "kind_of_order_is_decided_in_this_method": false, "net_moment_μB_per_formula_unit": 3.0, "formation_energy_with_spin_orbit_eV_per_atom": -1.502, "band_gap_with_spin_orbit_eV": 0.25, "dimensions_of_bonding": 3, "is_polar": false, "nearest_neighbours_Å": {"Y–Te": 3.11, "U–Te": 3.18, "Rb–Te": 3.58}, "neighbours": {"Rb1": "6 Te (2 at 3.58 and 4 at 3.64 Å) [RbTe₆ octahedron, angles 77 to 103°]", "Rb2": "6 Te (2 at 3.60, 2 at 3.63 and 2 at 3.64 Å) [RbTe₆ octahedron, angles 77 to 104°]", "Y": "6 Te at 3.11 Å [YTe₆ octahedron, angles 86 to 92°]", "U": "6 Te at 3.18 Å [UTe₆ octahedron, angles 86 to 94°]", "Te1": "2 Y at 3.11 Å, 1 U at 3.18 Å and 3 Rb (1 at 3.58 and 2 at 3.63 Å)", "Te2": "2 Y at 3.11 Å, 1 U at 3.18 Å and 3 Rb (1 at 3.60 and 2 at 3.64 Å)"}, "lowest_mixture_of_other_formulas": [{"formula": "RbYTe2", "space_group": "R-3m", "share_of_atoms": 0.667, "formation_energy_eV_per_atom": -1.66, "structure_is_by_analogy": true}, {"formula": "RbUTe2", "space_group": "R-3m", "share_of_atoms": 0.333, "formation_energy_eV_per_atom": -1.246, "structure_is_from": "Alexandria"}], "energy_above_that_mixture_meV_per_atom": 2}, "structure": {"cell": {"a": 7.857, "b": 13.607, "c": 8.835, "beta": 107.25}, "sites": [["Rb", "2a", 0, 0, 0], ["Rb", "4g", 0, 0.3355, 0], ["Y", "4h", 0, 0.1669, 0.5], ["U", "2d", 0, 0.5, 0.5], ["Te", "4i", 0.2272, 0, 0.7033], ["Te", "8j", 0.2384, 0.3298, 0.7042]], "relaxed_in": "r²SCAN+rVV10", "before_relaxation": {"source": "a calculated one from the Alexandria database", "space_group": "C2/m", "cell": {"a": 7.887, "b": 13.661, "c": 8.963, "beta": 107.05}, "sites": [["Rb", "2a", 0, 0, 0], ["Rb", "4g", 0, 0.3341, 0], ["Y", "4h", 0, 0.1667, 0.5], ["U", "2d", 0, 0.5, 0.5], ["Te", "4i", 0.2296, 0, 0.7008], ["Te", "8j", 0.2357, 0.3313, 0.7009]]}}, "notes_on_the_results": {"notes": ["Through its 6 Te, Y shares edges with 3 Y and 3 U. Through its 6 Te, U shares edges with 6 Y. That count leaves out Rb.", "The magnetic order is undecided, since the lowest states are too close to rank with confidence. The spins lie 7.9 Å or more apart and hardly couple, so they would be paramagnetic at all but the lowest temperatures.", "The gap depends on the order: in r²SCAN+rVV10 and on the same k-points, another state, with opposed spins and no net moment, has a gap that is 0.09 eV wider.", "The band gap is indirect, from a point near k = (0.65, 0, −0.55) to the zone-boundary point k = (0, 1, 0). Both edges of the gap belong to the majority spin. The least direct gap within one spin lies at the zone-boundary point k = (0, 1, 0). Here k is in the reciprocal axes of the conventional cell.", "In r²SCAN+rVV10, a gap as narrow as this crystal's is often half the real one, or less."]}, "run_times": {"relaxation_and_ground_state": ["The learned potential PET-OMat, first guess at the structure, which DFT may not use (12 atoms): 13 s on 4 vCPUs (AMD EPYC).", "r²SCAN+rVV10 single point (12 atoms, 3×3×3 k-mesh, spin-polarised): 2.1 min on 4 vCPUs (Intel Xeon).", "r²SCAN+rVV10 single point, 8 runs (spin-polarised): from 24 s (12 atoms, 45 k-points, light settings) to 74 s (24 atoms, 24 k-points, light settings) on 16 vCPUs (Intel Xeon), summing to 6.3 min.", "r²SCAN+rVV10 relaxation, 5 runs (spin-polarised): from 2.7 min (12 atoms, 128 k-points, 2 steps) to 12 min (24 atoms, 64 k-points, 2 steps) on 16 vCPUs (Intel Xeon), summing to 31 min.", "r²SCAN+rVV10 single point (12 atoms, 45 k-points, light settings): 29 s on 4 vCPUs (Intel Xeon).", "r²SCAN+rVV10 single point, 2 runs (24 atoms, spin-polarised, light settings): 65 s (24 k-points) and 99 s (32 k-points) on 16 vCPUs (Intel Xeon).", "r²SCAN+rVV10 single point with band energies, 4 runs (12 atoms, spin-polarised): from 52 s (24 k-points, bands at 16 k-points) to 3.2 min (128 k-points, bands at 68 k-points) on 16 vCPUs (Intel Xeon), summing to 8.4 min.", "r²SCAN+rVV10+SOC single point with band energies, 2 runs (12 atoms, 24 k-points): 3.1 min (bands at 16 k-points) and 20 min (with a search for the band edges over many further k-points) on 16 vCPUs.", "Together these used 19 vCPU-hours."]}}